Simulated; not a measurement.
{"formula": "CsGdZnTe3", "space_group": "Cmcm", "property": "the gap and the moments in a hybrid functional", "method": {"name": "a hybrid functional, starting from the crystal as relaxed in r²SCAN+rVV10", "program": "dft", "settings": {"hybrid": "r2SCANh"}, "run_in": "r²SCANh", "as_run": ["The DFT code calculated the crystal as relaxed in r²SCAN+rVV10, with no atom moved and in its magnetic order, in r²SCANh, which has 10% exact exchange at every range, with the rest of exchange and correlation from r²SCAN."], "in_general": "Bands and any moments are made self-consistent in the hybrid from the ground state's magnetic order, with atoms held and without spin–orbit coupling. The less a crystal screens, the more exact exchange it needs. In our tests against 125 nonmagnetic solids' measured gaps, HSE06 was mostly nearer where PBE0 gave under 5 eV, which averaged 0.5 too wide. PBE0 was nearer above. Beyond 6.5 eV both fell short. The DFT code gives the levels and the moments, and our own scripts find the band edges among them.", "caveats": ["Spin–orbit coupling, which is left out, may narrow this gap. In our tests on 257 tellurides, pooled over methods from PBE and r²SCAN to hybrids and G₀W₀, it took 0.2 eV off the gap in the median, and up to 0.6."]}, "notes": ["The DFT code calculated the crystal as relaxed in r²SCAN+rVV10, with no atom moved and in its magnetic order, in r²SCANh, which has 10% exact exchange at every range, with the rest of exchange and correlation from r²SCAN."], "values": {"band_gap_by_r²SCANh_in_eV": 2.26}, "structure": {"cell": {"a": 4.413, "b": 16.711, "c": 11.714}, "sites": [["Cs", "4c", 0, 0.2563, 0.25], ["Gd", "4a", 0, 0, 0], ["Zn", "4c", 0, 0.5403, 0.25], ["Te", "4c", 0, 0.9419, 0.25], ["Te", "8f", 0, 0.376, 0.5592]], "relaxed_in": "r²SCAN+rVV10", "starting_structure": "a measured one from the Crystallography Open Database"}, "notes_on_the_results": {"notes": ["Band gap (r²SCANh): 2.26 eV, indirect. The least direct gap is 2.29 eV. That is in the zone of the magnetic cell, which is twice as large as the crystal's primitive cell and folds its bands. Spin–orbit coupling, which is left out, may narrow this gap. In our tests on 257 tellurides, pooled over methods from PBE and r²SCAN to hybrids and G₀W₀, it took 0.2 eV off the gap in the median, and up to 0.6. r²SCAN+rVV10's own gap is 1.79 eV, and direct.", "Moments in r²SCANh: Gd 7.05 (7.02 before) μB, with a net moment of 0.00 μB per formula unit."]}, "run_times": {"this_calculation": ["r²SCANh single point with band energies (24 atoms, 8 k-points, bands at 4 k-points, spin-polarised): 65 s on 32 vCPUs (AMD EPYC).", "PBEsol+U single point (24 atoms, 4 k-points, spin-polarised): 22 s on 4 vCPUs (Intel Xeon).", "r²SCANh single point (24 atoms, 8 k-points, spin-polarised): 7.0 min on 32 vCPUs (Intel Xeon).", "Together these used 4.3 vCPU-hours."]}}